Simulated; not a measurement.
{"formula": "VRh5Zn4", "space_group": "P4/mmm", "property": "orbital make-up of the electronic states", "method": {"name": "r²SCAN, with Löwdin's projections of the states", "program": "our DFT code", "known_error": "In our tests on 61 crystals, our DFT code and VASP agreed within 0.05 eV on a centre and 1 point on a share nine times in ten, but another choice of orbitals often changes a share by 10 to 60% of itself, and typically moves a centre by 0.1 eV, or by 0.3 for an early metal's d and 0.7 for a metal's p."}, "notes": ["Our DFT code projects the states on free atoms' orbitals, made orthogonal by Löwdin's method, and our own script averages over energy, so counts and shares are approximate.", "A shell's centre is the mean energy of the middle 80% of its filled states, over all its element's atoms, and its marks are the means around their 10% and 90% points. Its count includes its share of the bonds, so a formally empty shell has one too.", "In our tests against measurement (in arXiv:1505.05245 and arXiv:2007.11150), r²SCAN put the d states of Zn and Cd 1.6 to 3.2 eV too high.", "Energies are from the Fermi level, and states are counted down to −12 eV, or −17 for V 3d and Zn 3d. A shell may have gaps between its marks, so its centre is a mean and needn't be a level. Weight in a distant band can pull a mark far out, and the centre too.", "Densities of states are of both spins, and are converged to about 5%, except beside narrow peaks and in dips. Those at the Fermi level are averaged over about 0.1 eV, so beside a steep edge they take in its tail.", "The rest of the states lies in shells that aren't named, such as most elements' outer s, or in no orbital, as between the atoms. Most metals' empty p shells aren't projected on, so their neighbours' counts and shares take in part of that weight.", "The remaining notes are on the crystal's structure and ground state.", "r²SCAN can give a metal moments that are too large, or that the real one lacks, and can choose the wrong order."], "caution": "The crystal's structure or ground state is in some doubt; see the notes after the results.", "values": {"filled_shells": {"V 3d": {"electrons_per_atom": 3.7, "centre_eV": -2.65, "lower_mark_eV": -4.8, "upper_mark_eV": -0.3}, "Rh 4d": {"electrons_per_atom": 8.6, "centre_eV": -2.42, "lower_mark_eV": -5.0, "upper_mark_eV": -0.6}, "Zn 3d": {"electrons_per_atom": 10.0, "centre_eV": -6.85, "lower_mark_eV": -7.3, "upper_mark_eV": -5.8}}, "states_at_the_fermi_level_per_eV_per_atom": 0.55, "mean_states_per_eV_per_atom_in_ranges_from_the_fermi_level": {"−1.5 to 0 eV": 1.04, "−0.3 to 0 eV": 0.63, "0 to 0.3 eV": 0.49, "0 to 1.5 eV": 0.58}, "shares_at_the_fermi_level_percent": {"Rh 4d": 55, "V 3d": 27, "Zn 3d": 1, "the rest": 16}, "states_at_the_fermi_level_per_eV_per_atom_of_its_element": {"V 3d": 1.51, "Rh 4d": 0.61, "Zn 3d": 0.017}}, "structure": {"cell": {"a": 2.991, "c": 14.919}, "sites": [["V", "1a", 0, 0, 0], ["Rh", "1d", 0.5, 0.5, 0.5], ["Rh", "2h", 0.5, 0.5, 0.0981], ["Rh", "2h", 0.5, 0.5, 0.3001], ["Zn", "2g", 0, 0, 0.2038], ["Zn", "2g", 0, 0, 0.4009]], "relaxed_in": "r²SCAN", "starting_structure": "a calculated one from the Open Quantum Materials Database"}, "ground_state": {"method": "r²SCAN", "program": "our DFT code", "energy_above_hull_meV_per_atom": 41, "magnetic_order": "ferromagnetic", "kind_of_order_is_decided_in_this_method": false}, "notes_on_the_results": {"notes": ["Within 1.5 eV of the Fermi level the density of states, per eV and atom and averaged over about 0.1 eV, is highest (1.34) at −0.65 eV. Within 1.5 eV of the Fermi level it is lowest (0.46) at +1.00 eV.", "The remaining notes are on the crystal's structure and ground state.", "The magnetic order is undecided, since the lowest states are too close to rank with confidence."]}, "run_times": {"this_property": ["Our DFT code, r²SCAN single point with density of states (10 atoms, 432 k-points, 2,420-point k-mesh for the density of states, spin-polarised): 46 s on 16 vCPUs (AMD EPYC)."]}}